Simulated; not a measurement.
{"formula": "C8H7N9O8", "space_group": "P-1", "property": "Bader charges", "method": {"name": "r²SCAN+rVV10, with Bader's analysis of the density", "program": "our DFT code", "known_error": "In our tests on over 100 crystals, our DFT code's and VASP's mean charges of an element differed by 0.01 e in the median, and by about 0.3 e at most, in perchlorates, where our DFT code's match a calculation with all the electrons."}, "notes": ["Sites are numbered by element in the order of the structure's list, and are given only where an element's atoms differ by 0.05 e or more.", "A Bader charge is not an oxidation state: in a salt it's usually smaller, and in an alloy it also counts how the atoms share the space.", "Our own script averages the atoms' charges, and gives any maximum of the density on a bond between two like atoms of a non-metal or metalloid to those atoms.", "The remaining notes are on the crystal's structure and ground state.", "In a crystal of molecules, the gap in r²SCAN+rVV10 was typically 35 to 45% narrower than by G₀W₀ in our tests."], "values": {"mean_charges_e": {"C": 0.63, "H": 0.14, "O": -0.48, "N": -0.24}, "charges_of_unlike_sites_e": {"C1": 0.33, "C2": 0.54, "C3": 0.44, "C4": 0.43, "C5": 0.94, "C6": 0.73, "C7": 1.0, "C8": 0.64, "H1": 0.1, "H2": 0.1, "H3": 0.07, "H4": 0.23, "H5": 0.15, "H6": 0.16, "H7": 0.15, "O1": -0.49, "O2": -0.49, "O3": -0.47, "O4": -0.52, "O5": -0.49, "O6": -0.43, "O7": -0.5, "O8": -0.44, "N1": 0.3, "N2": 0.33, "N3": -0.74, "N4": 0.69, "N5": -0.93, "N6": 0.43, "N7": -0.69, "N8": -0.7, "N9": -0.84}, "mean_basin_volumes_Å3": {"C": 8.3, "H": 5.6, "O": 16.1, "N": 9.4}}, "structure": {"cell": {"a": 8.448, "b": 9.248, "c": 9.543, "alpha": 113.62, "beta": 105.79, "gamma": 92.59}, "sites": [["C", "2i", 0.117, 0.2136, 0.4853], ["C", "2i", 0.2265, 0.8551, 0.1058], ["C", "2i", 0.2378, 0.8987, 0.9863], ["C", "2i", 0.238, 0.5743, 0.2382], ["C", "2i", 0.3269, 0.7903, 0.9015], ["C", "2i", 0.3449, 0.3101, 0.7578], ["C", "2i", 0.3401, 0.649, 0.1852], ["C", "2i", 0.345, 0.5123, 0.3323], ["H", "2i", -0.0005, 0.1357, 0.451], ["H", "2i", 0.102, 0.338, 0.5411], ["H", "2i", 0.1537, 0.192, 0.3782], ["H", "2i", 0.173, 0.9053, 0.2016], ["H", "2i", 0.2753, 0.408, 0.7879], ["H", "2i", 0.3142, 0.4475, 0.396], ["H", "2i", 0.3681, 0.2655, 0.8494], ["O", "2i", 0.0119, 0.3625, 0.8624], ["O", "2i", -0.0038, 0.4749, 0.2517], ["O", "2i", 0.133, 0.1295, 0.0688], ["O", "2i", 0.205, 0.9334, 0.4308], ["O", "2i", 0.2067, 0.0541, 0.8522], ["O", "2i", 0.2493, 0.7242, 0.6327], ["O", "2i", 0.4232, 0.0285, 0.6477], ["O", "2i", 0.4864, 0.1975, 0.2285], ["N", "2i", 0.0637, 0.5617, 0.2069], ["N", "2i", 0.1878, 0.0363, 0.968], ["N", "2i", 0.2465, 0.1868, 0.6041], ["N", "2i", 0.2948, 0.0419, 0.5587], ["N", "2i", 0.306, 0.729, 0.0869], ["N", "2i", 0.3667, 0.7723, 0.7565], ["N", "2i", 0.3711, 0.6883, 0.9622], ["N", "2i", 0.4996, 0.4547, 0.6627], ["N", "2i", 0.5042, 0.3724, 0.7531]], "relaxed_in": "r²SCAN+rVV10", "starting_structure": "a measured one from the Crystallography Open Database"}, "ground_state": {"method": "r²SCAN+rVV10", "program": "our DFT code", "energy_above_hull_meV_per_atom": 663, "magnetic_order": "none"}, "notes_on_the_results": {"notes": ["The remaining notes are on the crystal's structure and ground state.", "Its volume ends 6% smaller than in the measured structure from which it began. The calculation leaves out thermal and zero-point expansion."]}, "run_times": {"this_property": ["Our DFT code, r²SCAN+rVV10 single point with Bader charges (64 atoms, 64 k-points): 82 s on 16 vCPUs (Intel Xeon)."]}}